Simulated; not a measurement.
{"formula": "Y2RuSn2", "space_group": "Ibam", "property": "orbital make-up of the electronic states", "method": {"name": "r²SCAN, with Löwdin's projections of the states", "program": "our DFT code", "known_error": "In our tests on 61 crystals, our DFT code and VASP agreed within 0.05 eV on a centre and 1 point on a share nine times in ten, but another choice of orbitals often changes a share by 10 to 60% of itself, and typically moves a centre by 0.1 eV, or by 0.3 for an early metal's d and 0.7 for a metal's p."}, "notes": ["Our DFT code projects the states on free atoms' orbitals, made orthogonal by Löwdin's method, and our own script averages over energy, so counts and shares are approximate.", "A shell's centre is the mean energy of the middle 80% of its filled states, over all its element's atoms, and its marks are the means around their 10% and 90% points. Its count includes its share of the bonds, so a formally empty shell has one too.", "Energies are from the Fermi level, and states are counted down to −12 eV, or −17 for Y 4d, Sn 5s and Sn 5p. A shell may have gaps between its marks, so its centre is a mean and needn't be a level. Weight in a distant band can pull a mark far out, and the centre too.", "Densities of states are of both spins, and are converged to about 5%, except beside narrow peaks and in dips. Those at the Fermi level are averaged over about 0.1 eV, so beside a steep edge they take in its tail.", "The rest of the states lies in shells that aren't named, such as most elements' outer s, or in no orbital, as between the atoms. Most metals' empty p shells aren't projected on, so their neighbours' counts and shares take in part of that weight.", "The d shell of Y is wide enough to take in part of the neighbours' states, so its weight in the filled states and at the Fermi level can be too high.", "These states are calculated without spin–orbit coupling, which would split Sn 5p."], "structure": {"cell": {"a": 6.311, "b": 12.718, "c": 6.239}, "sites": [["Y", "8j", 0.2128, 0.1586, 0], ["Ru", "4a", 0, 0, 0.25], ["Sn", "8j", 0.1926, 0.4139, 0]], "relaxed_in": "r²SCAN", "starting_structure": "a calculated one from the Alexandria database"}, "values": {"filled_shells": {"Y 4d": {"electrons_per_atom": 2.0, "centre_eV": -2.01, "lower_mark_eV": -5.9, "upper_mark_eV": -0.3}, "Ru 4d": {"electrons_per_atom": 7.5, "centre_eV": -2.15, "lower_mark_eV": -3.8, "upper_mark_eV": -0.8}, "Sn 5s": {"electrons_per_atom": 1.4, "centre_eV": -7.54, "lower_mark_eV": -8.9, "upper_mark_eV": -4.3}, "Sn 5p": {"electrons_per_atom": 2.8, "centre_eV": -2.46, "lower_mark_eV": -4.5, "upper_mark_eV": -0.6}}, "states_at_the_fermi_level_per_eV_per_atom": 0.47, "mean_states_per_eV_per_atom_in_ranges_from_the_fermi_level": {"−1.5 to 0 eV": 0.7, "−0.3 to 0 eV": 0.53, "0 to 0.3 eV": 0.46, "0 to 1.5 eV": 0.64}, "shares_at_the_fermi_level_percent": {"Y 4d": 45, "Sn 5p": 25, "Ru 4d": 22, "Sn 5s": 1, "the rest": 7}, "states_at_the_fermi_level_per_eV_per_atom_of_its_element": {"Y 4d": 0.53, "Ru 4d": 0.5, "Sn 5s": 0.017, "Sn 5p": 0.29}}, "ground_state": {"method": "r²SCAN", "program": "our DFT code", "energy_above_hull_meV_per_atom": 104, "magnetic_order": "none"}, "notes_on_the_results": {"notes": ["Within 1.5 eV of the Fermi level the density of states, per eV and atom and averaged over about 0.1 eV, is highest (1.04) at the lower end of that range. Within 1.5 eV of the Fermi level it is lowest (0.28) at −1.15 eV.", "The remaining notes are on the crystal's structure and ground state.", "Another structure of this formula, one from Alexandria in space group C2/m, lies 89 meV per atom below the crystal."]}, "run_times": {"this_property": ["Our DFT code, r²SCAN single point with density of states (10 atoms, 7×7×7 k-mesh, 12×12×12 k-mesh for the density of states): 63 s on 16 vCPUs (Intel Xeon)."]}}